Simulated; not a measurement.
{"defect": "interstitial Ga", "place": "0.1 Å into the amorphous HfO₂ from interface 2, amorphous InGaZn₄O₇ over amorphous HfO₂", "stack": "amorphous HfO₂ on amorphous InGaZn₄O₇", "series": ["interstitial Ga in a stack of amorphous HfO₂ on amorphous InGaZn₄O₇, by its depth at interface 2, amorphous InGaZn₄O₇ over amorphous HfO₂"], "model": "The clean cell has 263 atoms and is 11.0 × 11.0 Å in the plane. It repeats 14 Å of amorphous InGaZn₄O₇ and 12 Å of amorphous HfO₂, with no vacuum. The periodic stack has 14 Å of amorphous InGaZn₄O₇ and 12 Å of amorphous HfO₂, with two abrupt interfaces and no hydrogen. Both glasses were melted and quenched together, with walls to keep their cations from mixing, on the learned potential NEP89, and then annealed on the learned potential PET-MAD, while a restraint kept the layers from polarising along the normal. This one was chosen from 10 that r²SCAN relaxed, by their energies, gaps, built-in fields and odd coordinations. r²SCAN aged it by keeping whichever of 560 local disturbances lowered it, and relaxed its atoms and its period at a fixed area. It is one model of many possible local structures.", "method": "Plane-wave PAW DFT in our DFT code, with waves that fade out about a cutoff of 510 eV and end at 561, the one k-point (¼, ¼, ¼) and 0.01 eV of Gaussian smearing. The meta-GGA r²SCAN and the screened hybrid HSE06 each relaxed all the atoms, at a fixed lattice. The learned potential PET-MAD, which knows no charge, relaxed 76 starts near this site and proposed 28 forms. Rough neutral single points, and then the relaxed states' orbitals, suggested which charges could be stable with the Fermi level between about -0.2 and 4.1 eV on HSE06's scale below. No charge past ±4 was tried, nor past ±2 in a cell that differs from the clean one only by an O atom or an added H. r²SCAN relaxed the likeliest forms, and some that were built by rule, with the charge +3, +2, +1 or 0. In each charge that it held, it also relaxed any new form among the lowest two that another learned potential found from those forms and 32 or more distortions. That search had two rounds, whose starts and forms are counted together, repeats included. The second had more and other distortions, and handed up to twice as many forms to r²SCAN. HSE06 relaxed the lowest of them and further starts, with the charge +3, +2, +1 or 0. Each charge's lowest state was then solved again, in every functional, with a free spin and a search for lower electronic states. A charge counts only if it stays at the defect. Its periodic images are removed by this study's own solution of Komsa and Pasquarello's model, with a Gaussian charge and a fitted dipole between layers of calculated permittivity, lined up at the far atoms. As a check, HSE06 relaxed each state again in a cell of twice the area, without that search. A layer's band edges are calculated apart, in the same functional on a k-mesh, and lined up by the potential at its inner atoms. They are the bulk material's, and lack a thin layer's confinement, though a monolayer's are those of the lone sheet. A crystal's have r²SCAN's shift from spin–orbit coupling, which nothing else has, and a glass's lie in the tails of its bands. No energy has vibrations or temperature.", "known_errors": "Against 10 measured levels of dangling bonds at Si and SiC under SiO₂, HSE06 was 0.58 eV off on average (28% of the gap). That failed our check, as it did no better between like cases than predicting no change. On Si its +1/0 levels were on average 0.31 eV too low (28%), and its 0/−1 levels 0.13 eV too high (12%). On SiC those of a C adatom over a second-layer C, which may not be the measured centre, were 2.01 eV too high (62%). Against 46 measured levels of main-group defects in bulk crystals, placed in the middle of such stacks' channels, HSE06 gave a value for 43, and was 0.13 eV off on average (7% of the gap). That missed our marks, but beat predicting no change between like cases. Against 24 measured levels of transition metals placed likewise, HSE06 was 0.18 eV off on average (13% of the gap). That passed our check. Against 9 measured levels in insulators, which are less surely assigned, HSE06 gave a value for 7, and was 0.54 eV off on average (8% of the insulator's calculated gap), mostly too low. That missed our marks, but beat predicting no change between like cases. Against 36 measured valence offsets at insulators, HSE06 was 0.73 eV off on average (36% of their size), mostly too low. That missed our marks, but beat predicting no change between like cases. HSE06's isotropic hyperfine couplings were a median of 22% from 9 measured ones. That missed our marks, but beat predicting no change between like cases. A 4×4 k-mesh moved r²SCAN's formation energies of seven defects by up to 0.03 eV (about 1%) in a stack on Si that is 12 Å wide, and a Si vacancy's by 0.18 eV (about 5%) in one of 11 Å. The search for forms had one round unless the method says two, and it can miss a lower one, above all in a glass. After one round, a harder search put some charge over 0.1 eV lower in r²SCAN in 18 of 70 random defects, by 0.55 eV on average (19% of those formation energies) and up to 1.3. After two, a third round did so in 8 of 50 others, by 0.47 eV on average (23% of those formation energies) and up to 1.0. A state with fewer than two unpaired electrons had our DFT code's light search for lower electronic states, and its standard one lowered none of 180 such states. In 139 defects, VASP's r²SCAN levels on the same structures differed by 0.02 eV on average (0.8% of the first layer's HSE06 gap).", "notes": ["The defect may have further levels in its own layer's wider gap, since a charge whose orbital lies in the bands of amorphous InGaZn₄O₇ can't be kept on it here.", "At a level outside the gap of amorphous InGaZn₄O₇, one of the two charges would in time give its carrier to those bands. It stays at the defect here, since this thin cell's gap is wider or its own atoms hold it."], "conventions": "Edges, levels and orbitals count from each functional's own valence edge of amorphous InGaZn₄O₇, where that layer comes nearest to the defect. A formation energy has the Fermi level there, and exchanges atoms with α-Ga. A solid element has its r²SCAN structure, a dense k-mesh, and no spin unless it's Cr, Mn, Fe, Co or Ni. A hybrid's energy for a metal is a doubtful zero, as the program often warned there of an unstable state, and its search lowered Co and Ni by 0.1 to 0.3 eV an atom. Atoms keep their numbers in the clean stack. The near atoms' places count from the defect's centre, with z across the layers. Each is at its periodic image nearest that, so a bond may cross the cell's edge. An IAO charge is an atom's charge in our DFT code's intrinsic atomic orbitals. A distortion includes any shift of whole layers against each other, which so small a cell can exaggerate.", "band_edges_eV": {"HSE06": {"amorphous InGaZn₄O₇": {"valence": 0.0, "conduction": 2.47}, "amorphous HfO₂": {"valence": -0.02, "conduction": 5.54}}, "HISS": {"amorphous InGaZn₄O₇": {"valence": 0.0, "conduction": 3.4}, "amorphous HfO₂": {"valence": -0.05, "conduction": 6.31}}, "TASK": {"amorphous InGaZn₄O₇": {"valence": 0.0, "conduction": 2.25}, "amorphous HfO₂": {"valence": -0.2, "conduction": 5.12}}, "r²SCAN": {"amorphous InGaZn₄O₇": {"valence": 0.0, "conduction": 1.32}, "amorphous HfO₂": {"valence": -0.13, "conduction": 4.32}}}, "lowest held charges as the Fermi level rises through the gap of amorphous InGaZn₄O₇": {"HSE06": ["+3"], "HISS": ["+3"], "TASK": ["+3"], "r²SCAN": ["+3"]}, "charge_transition_levels": [{"charges": "+3/+2", "eV": {"HSE06": 4.12, "HISS": 4.69, "TASK": 3.58, "r²SCAN": 3.14}, "against amorphous InGaZn₄O₇": {"over the conduction edge": ["HSE06", "HISS", "TASK", "r²SCAN"]}, "in_HSE06": {"both_charges_can_be_the_lowest": false, "mass_weighted_distortion_angstrom_root_u": 16.0, "note": "The two charges differ in their bonds, so the distortion and any relaxation energy include that rebonding, which may have a barrier.", "from the edges of amorphous InGaZn₄O₇, eV": {"over_valence": 4.12, "under_conduction": -1.65}, "from the edges of amorphous HfO₂, eV": {"over_valence": 4.14, "under_conduction": 1.42}, "at the fixed atoms of charge +2": {"vertical_level_eV": 1.15, "relaxation_energy_eV": 2.97}, "eV in a cell of twice the area": 4.07}}, {"charges": "+3/+1", "eV": {"HSE06": 3.11, "HISS": 3.69, "TASK": 2.49, "r²SCAN": 2.22}, "against amorphous InGaZn₄O₇": {"over the conduction edge": ["HSE06", "HISS", "TASK", "r²SCAN"]}, "in_HSE06": {"both_charges_can_be_the_lowest": true, "mass_weighted_distortion_angstrom_root_u": 20.1, "that without the shift of the whole amorphous InGaZn₄O₇ against the rest": 18.0, "note": "The two charges differ in their bonds, so the distortion and any relaxation energy include that rebonding, which may have a barrier.", "from the edges of amorphous InGaZn₄O₇, eV": {"over_valence": 3.11, "under_conduction": -0.64}, "from the edges of amorphous HfO₂, eV": {"over_valence": 3.13, "under_conduction": 2.42}, "eV in a cell of twice the area": 3.07}}, {"charges": "+2/+1", "eV": {"HSE06": 2.11, "HISS": 2.7, "TASK": 1.41, "r²SCAN": 1.29}, "against amorphous InGaZn₄O₇": {"in the gap": ["HSE06", "HISS", "TASK", "r²SCAN"]}, "in_HSE06": {"both_charges_can_be_the_lowest": false, "mass_weighted_distortion_angstrom_root_u": 15.4, "note": "The two charges differ in their bonds, so the distortion and any relaxation energy include that rebonding, which may have a barrier.", "from the edges of amorphous InGaZn₄O₇, eV": {"over_valence": 2.11, "under_conduction": 0.37}, "from the edges of amorphous HfO₂, eV": {"over_valence": 2.12, "under_conduction": 3.43}, "at the fixed atoms of charge +1": {"vertical_level_eV": 1.56, "relaxation_energy_eV": 0.55}, "eV in a cell of twice the area": 2.06}}], "U = E(q+1) + E(q−1) − 2E(q), in eV, by q": {"+2": {"HSE06": -2.02, "HISS": -2.0, "TASK": -2.17, "r²SCAN": -1.84}}, "charge_states": [{"charge": "+3", "formation_energy_eV": {"HSE06": -8.95, "HISS": -10.66, "r²SCAN": -6.42}, "in_HSE06": {"net_spin_moment_mu_B": 0, "atoms": [{"atom": "Ga264", "bonds_angstrom": {"O255": 1.871, "O108": 1.904, "O257": 1.918, "O242": 1.999, "O263": 2.065}, "iao_charge": 1.03}, {"atom": "Zn41", "bonds_angstrom": {"O223": 1.871, "O244": 1.9, "O73": 2.03}, "bond_angles_degrees": [96.6, 109.3, 126.7], "iao_charge": 1.5, "iao_charge_in_the_clean_stack": 1.51}, {"atom": "O257", "bonds_angstrom": {"Ga264": 1.918, "Zn45": 1.961, "In18": 2.119, "Hf183": 2.825}, "bond_angles_degrees": [85.7, 96.9, 106.2, 114.0, 119.5, 123.1], "iao_charge": -0.99, "iao_charge_in_the_clean_stack": -1.07}, {"atom": "Zn45", "bonds_angstrom": {"O198": 1.897, "O257": 1.961, "O222": 2.044, "O249": 2.152}, "bond_angles_degrees": [94.7, 95.7, 111.5, 114.2, 116.3, 120.2], "iao_charge": 1.48, "iao_charge_in_the_clean_stack": 1.5}, {"atom": "O242", "bonds_angstrom": {"Ga264": 1.999, "Hf179": 2.073, "In17": 2.237, "Hf147": 2.307}, "bond_angles_degrees": [87.9, 100.8, 101.9, 108.1, 122.7, 125.4], "iao_charge": -0.79, "iao_charge_in_the_clean_stack": -0.9}, {"atom": "Zn54", "bonds_angstrom": {"O99": 1.987, "O260": 1.993, "O69": 2.056, "O206": 2.105}, "bond_angles_degrees": [76.7, 79.6, 81.3, 121.8, 133.9, 144.3], "iao_charge": 1.53, "iao_charge_in_the_clean_stack": 1.54}, {"atom": "O255", "bonds_angstrom": {"Ga264": 1.871, "Hf151": 2.042, "Hf147": 2.283}, "bond_angles_degrees": [97.9, 105.8, 138.7], "iao_charge": -0.83, "iao_charge_in_the_clean_stack": -0.86}, {"atom": "Zn60", "bonds_angstrom": {"O208": 1.867, "O252": 1.905, "O74": 2.066}, "bond_angles_degrees": [101.4, 108.4, 147.9], "iao_charge": 1.47, "iao_charge_in_the_clean_stack": 1.48}], "new_bonds_angstrom": {"Zn45–O222": 2.04, "Zn60–O74": 2.07, "O108–Ga264": 1.9, "Hf179–O198": 2.8, "O242–Ga264": 2.0, "O255–Ga264": 1.87, "O257–Ga264": 1.92, "O263–Ga264": 2.07}, "broken_bonds_angstrom": {"Zn41–O257": 2.7, "Zn45–O242": 2.96, "Zn54–O255": 2.4, "Zn60–O222": 2.87, "Zn60–O223": 2.78}, "largest_move_of_a_host_atom_angstrom": {"within 5 Å": 1.1, "beyond": 0.59}, "included_correction_for_periodic_images_eV": 0.31, "near_atoms_angstrom": {"Ga264": [-0.03, -0.52, -0.39], "O255": [-0.28, 1.13, -1.24], "O242": [1.86, 0.13, -0.38], "O257": [-0.04, -1.78, 1.06], "O263": [-2.09, -0.55, -0.26], "O108": [0.68, -1.88, -1.52], "O249": [1.07, 0.79, 2.29], "In18": [-1.9, -1.2, 1.87], "Zn45": [1.5, -1.32, 2.18], "Hf151": [-2.15, 0.78, -1.98], "Hf147": [1.77, 1.77, -2.0], "In17": [2.59, 1.7, 1.05], "O211": [-1.5, -0.86, -2.99], "Ga2": [-0.5, 1.65, 3.0], "Hf179": [3.05, -1.31, -1.28], "O99": [1.11, 3.37, -0.74], "Hf183": [0.05, -3.77, -0.95], "Zn54": [-0.68, 3.47, -1.6], "O198": [3.21, -1.73, 1.48], "O260": [-2.57, 2.83, -1.5], "O69": [0.5, 3.14, -3.25], "O222": [0.8, -2.31, 3.83], "Zn41": [0.4, -4.14, 2.28], "O244": [1.16, -4.61, 0.6], "O252": [-2.77, -1.73, 3.8], "O223": [-1.34, -4.51, 2.86], "O206": [-1.53, 4.73, -3.06], "Zn60": [-1.77, -2.8, 5.02], "O74": [-0.91, -1.36, 6.22], "O73": [1.36, -5.15, 3.76], "O208": [-1.52, -4.47, 5.82]}}, "change of HSE06's formation energy in a cell of twice the area, eV": 0.08, "higher_forms_without_the_electronic_search": {"r²SCAN": [{"eV_higher": 0.33, "net_spin_moment_mu_B": 0, "new_bonds_angstrom": {"In17–O99": 2.37, "O94–Hf173": 2.81, "O108–Ga264": 1.88, "O115–Hf177": 2.22, "Hf151–O231": 2.18, "Hf171–O227": 2.28, "Hf179–O198": 2.55, "O211–Ga264": 2.03, "O224–Ga264": 1.99, "O242–Ga264": 2.02, "O255–Ga264": 1.79}, "broken_bonds_angstrom": {"Zn54–O206": 2.63, "O70–Hf157": 2.94, "O94–Hf178": 3.23, "Hf146–O224": 2.95, "Hf147–O255": 3.22, "Hf150–O196": 2.93, "Hf161–O251": 2.84}}]}}, {"charge": "+2", "formation_energy_eV": {"HSE06": -4.83, "HISS": -5.97, "r²SCAN": -3.28}, "in_HSE06": {"net_spin_moment_mu_B": 1, "atoms": [{"atom": "Ga264", "bonds_angstrom": {"O255": 1.826, "O242": 1.873, "O249": 1.946, "In18": 2.895}, "bond_angles_degrees": [89.7, 90.9, 92.3, 116.5, 118.5, 147.1], "iao_charge": 0.76}, {"atom": "Zn23", "bonds_angstrom": {"O107": 1.96, "O189": 1.999, "O215": 2.028, "O221": 2.105}, "bond_angles_degrees": [86.7, 87.5, 102.0, 106.2, 111.1, 160.2], "iao_charge": 1.5, "iao_charge_in_the_clean_stack": 1.51}, {"atom": "O249", "bonds_angstrom": {"Ga2": 1.89, "Ga264": 1.946, "In17": 2.197}, "bond_angles_degrees": [94.9, 110.5, 142.9], "iao_charge": -0.87, "iao_charge_in_the_clean_stack": -1.04}, {"atom": "Zn41", "bonds_angstrom": {"O223": 1.892, "O244": 1.905, "O73": 2.059, "O257": 2.151}, "bond_angles_degrees": [79.5, 96.3, 98.8, 106.4, 143.4, 143.7], "iao_charge": 1.49, "iao_charge_in_the_clean_stack": 1.51}, {"atom": "O222", "bonds_angstrom": {"Ga5": 1.894, "Zn65": 1.95, "Zn45": 1.966}, "bond_angles_degrees": [110.5, 115.8, 117.1], "iao_charge": -1.17, "iao_charge_in_the_clean_stack": -1.16}, {"atom": "Zn45", "bonds_angstrom": {"O198": 1.837, "O257": 1.938, "O222": 1.966}, "bond_angles_degrees": [97.0, 127.3, 129.6], "iao_charge": 1.45, "iao_charge_in_the_clean_stack": 1.5}, {"atom": "O242", "bonds_angstrom": {"Ga264": 1.873, "Hf179": 2.097, "In17": 2.226, "Hf147": 2.301}, "bond_angles_degrees": [89.9, 96.1, 101.3, 102.9, 126.5, 130.8], "iao_charge": -0.78, "iao_charge_in_the_clean_stack": -0.9}, {"atom": "Zn60", "bonds_angstrom": {"O252": 1.89, "O208": 1.894, "O223": 2.156}, "bond_angles_degrees": [89.0, 100.9, 155.9], "iao_charge": 1.47, "iao_charge_in_the_clean_stack": 1.48}], "new_bonds_angstrom": {"In18–Ga264": 2.89, "Zn45–O222": 1.97, "Hf171–O227": 2.74, "O242–Ga264": 1.87, "O249–Ga264": 1.95, "O255–Ga264": 1.83}, "broken_bonds_angstrom": {"Zn23–O249": 2.4, "Zn41–O222": 2.67, "Zn45–O242": 3.4, "Zn45–O249": 3.13, "Zn60–O222": 2.73}, "largest_move_of_a_host_atom_angstrom": {"within 5 Å": 1.36, "beyond": 0.6}, "hirshfeld_spins": {"Ga264": 0.33, "O257": 0.11, "In18": 0.1, "O249": 0.09}, "hyperfine_couplings_MHz": [{"atom": "Ga264", "isotope": "Ga-69", "isotropic": 2946.2, "principal_values": [2872.1, 2876.9, 3089.6]}, {"atom": "In18", "isotope": "In-115", "isotropic": 441.2, "principal_values": [415.2, 416.6, 491.7]}, {"atom": "O257", "isotope": "O-17", "isotropic": -106.1, "principal_values": [-144.5, -87.3, -86.4]}, {"atom": "O249", "isotope": "O-17", "isotropic": -92.5, "principal_values": [-122.2, -78.0, -77.4]}], "localised_orbitals": [{"eV": 1.56, "spin": "up", "filling": 1.0, "share_on_the_near_atoms": 0.85, "largest_shares": {"Ga264": 0.31, "O257": 0.12, "O249": 0.1, "In18": 0.08}}], "included_correction_for_periodic_images_eV": 0.17, "near_atoms_angstrom": {"Ga264": [0.27, 0.25, 0.25], "O255": [-0.31, 1.27, -1.15], "O242": [2.03, 0.29, -0.42], "O249": [0.88, 1.15, 1.86], "O263": [-2.45, -0.35, -0.17], "O108": [0.91, -1.95, -1.58], "In18": [-1.75, -1.23, 1.7], "O257": [-0.1, -2.54, 1.09], "Hf151": [-2.15, 0.78, -1.89], "Zn45": [1.43, -1.92, 2.1], "O211": [-1.49, -0.82, -2.91], "Hf147": [1.91, 1.87, -2.08], "Ga2": [-0.59, 1.73, 2.9], "In17": [2.79, 1.83, 1.0], "Hf179": [3.02, -1.28, -1.4], "O99": [1.22, 3.36, -0.73], "Hf183": [0.09, -3.66, -0.82], "O198": [3.17, -1.78, 1.52], "O222": [0.74, -2.37, 3.89], "Zn23": [2.15, 1.21, 3.91], "O215": [0.22, 1.19, 4.54], "O189": [3.73, 1.11, 2.69], "Zn41": [0.21, -4.36, 2.19], "O252": [-2.73, -1.73, 3.68], "O244": [1.21, -4.73, 0.62], "Zn65": [0.35, -0.75, 4.9], "O223": [-1.5, -4.52, 2.98], "Zn60": [-1.8, -3.11, 4.58], "O221": [2.51, -0.38, 5.24], "O107": [2.91, 2.89, 4.58], "Ga5": [1.63, -3.74, 4.84], "O73": [1.26, -5.2, 3.76], "O208": [-1.57, -4.52, 5.82]}}, "change of HSE06's formation energy in a cell of twice the area, eV": 0.02, "higher_forms_without_the_electronic_search": {"r²SCAN": [{"eV_higher": 1.18, "net_spin_moment_mu_B": 1, "new_bonds_angstrom": {"O133–Ga264": 2.19, "Hf183–Ga264": 2.64, "O211–Ga264": 1.93, "O214–Ga264": 1.97, "O263–Ga264": 1.89}, "broken_bonds_angstrom": {"O119–Hf171": 3.04}}]}}, {"charge": "+1", "formation_energy_eV": {"HSE06": -2.72, "HISS": -3.27, "r²SCAN": -1.99}, "in_HSE06": {"net_spin_moment_mu_B": 0, "atoms": [{"atom": "Ga264", "bonds_angstrom": {"O255": 1.882, "O257": 1.925, "O249": 1.937, "O242": 1.973, "O263": 2.073}, "iao_charge": 1.0}, {"atom": "In18", "bonds_angstrom": {"O197": 2.106, "O126": 2.22, "O252": 2.271, "O263": 2.457, "Zn65": 2.663}, "iao_charge": 0.43, "iao_charge_in_the_clean_stack": 1.07}, {"atom": "O257", "bonds_angstrom": {"Ga264": 1.925, "Zn45": 1.97, "Hf183": 2.158}, "bond_angles_degrees": [100.9, 120.6, 125.4], "iao_charge": -0.96, "iao_charge_in_the_clean_stack": -1.07}, {"atom": "Zn23", "bonds_angstrom": {"O215": 1.967, "O189": 1.985, "O107": 1.986, "O221": 2.013}, "bond_angles_degrees": [85.9, 98.0, 105.2, 105.5, 111.5, 148.2], "iao_charge": 1.5, "iao_charge_in_the_clean_stack": 1.51}, {"atom": "O249", "bonds_angstrom": {"Ga2": 1.886, "Ga264": 1.937, "In17": 2.157}, "bond_angles_degrees": [102.1, 124.6, 128.4], "iao_charge": -0.84, "iao_charge_in_the_clean_stack": -1.04}, {"atom": "Zn41", "bonds_angstrom": {"O244": 1.913, "O223": 1.918, "O73": 2.032, "O222": 2.132}, "bond_angles_degrees": [82.1, 98.3, 99.9, 113.6, 121.3, 129.8], "iao_charge": 1.49, "iao_charge_in_the_clean_stack": 1.51}, {"atom": "Zn45", "bonds_angstrom": {"O198": 1.878, "O222": 1.956, "O257": 1.97}, "bond_angles_degrees": [112.1, 116.8, 122.2], "iao_charge": 1.44, "iao_charge_in_the_clean_stack": 1.5}, {"atom": "O242", "bonds_angstrom": {"Ga264": 1.973, "Hf179": 2.07, "Hf147": 2.251, "In17": 2.309}, "bond_angles_degrees": [84.5, 95.9, 102.5, 104.1, 128.2, 130.4], "iao_charge": -0.79, "iao_charge_in_the_clean_stack": -0.9}], "new_bonds_angstrom": {"In18–Zn65": 2.66, "Zn45–O222": 1.96, "Hf179–O198": 2.78, "O242–Ga264": 1.97, "O249–Ga264": 1.94, "O255–Ga264": 1.88, "O257–Ga264": 1.93, "O263–Ga264": 2.07}, "broken_bonds_angstrom": {"In18–O257": 2.57, "Zn23–O249": 2.91, "Zn41–O257": 3.08, "Zn45–O242": 3.2, "Zn45–O249": 2.99, "Zn60–O222": 3.24, "Zn65–O221": 2.96}, "largest_move_of_a_host_atom_angstrom": {"within 5 Å": 1.17, "beyond": 0.62}, "localised_orbitals": [{"eV": 1.8, "spin": "both", "filling": 1.0, "share_on_the_near_atoms": 0.37, "largest_shares": {"In18": 0.21, "Zn65": 0.18, "O126": 0.07, "O222": 0.07}}], "included_correction_for_periodic_images_eV": 0.05, "near_atoms_angstrom": {"Ga264": [0.0, 0.0, 0.0], "O255": [-0.21, 1.3, -1.34], "O257": [0.1, -1.85, 0.51], "O249": [0.48, 1.05, 1.56], "O242": [1.9, 0.17, -0.52], "O263": [-2.06, -0.21, -0.1], "In18": [-1.73, -1.13, 2.16], "Hf151": [-2.11, 0.86, -1.94], "Zn45": [1.41, -1.76, 1.98], "O108": [1.15, -2.13, -1.93], "In17": [2.39, 1.87, 0.97], "Hf147": [1.9, 1.82, -2.05], "O211": [-1.46, -0.78, -2.93], "Ga2": [-0.74, 1.72, 2.82], "Hf183": [0.1, -3.53, -0.85], "Hf179": [3.12, -1.25, -1.38], "O99": [1.24, 3.4, -0.73], "O126": [-2.4, 0.93, 2.66], "O198": [3.18, -1.74, 1.35], "O197": [-2.9, -2.54, 1.11], "Zn65": [-0.22, -0.89, 4.34], "O189": [3.49, 1.14, 2.62], "O215": [0.15, 1.23, 4.42], "O222": [0.91, -2.63, 3.66], "Zn23": [2.07, 1.12, 4.0], "O244": [1.14, -4.52, 0.7], "Zn41": [0.34, -4.26, 2.42], "O252": [-3.05, -1.85, 3.86], "O223": [-1.48, -4.49, 2.98], "O221": [2.55, -0.38, 5.25], "O107": [2.83, 2.85, 4.61], "O73": [1.24, -5.33, 3.89]}}, "change of HSE06's formation energy in a cell of twice the area, eV": -0.02, "higher_forms_without_the_electronic_search": {"HSE06": [{"eV_higher": 0.09, "net_spin_moment_mu_B": 0, "new_bonds_angstrom": {"In18–Ga264": 2.7, "Zn45–O222": 2.03, "Zn45–Ga264": 2.79, "Hf155–O202": 2.8, "O242–Ga264": 1.9, "O249–Ga264": 1.99, "O255–Ga264": 1.87}, "broken_bonds_angstrom": {"Zn41–O222": 2.77, "Zn45–O242": 3.3, "Zn45–O249": 3.22, "Zn60–O222": 2.57}}], "r²SCAN": [{"eV_higher": 0.08, "net_spin_moment_mu_B": 0, "new_bonds_angstrom": {"In18–Ga264": 2.7, "Zn45–O222": 2.03, "Zn45–Ga264": 2.77, "Hf155–O202": 2.79, "O242–Ga264": 1.91, "O249–Ga264": 2.0, "O255–Ga264": 1.88}, "broken_bonds_angstrom": {"Ga3–O67": 2.66, "Zn41–O222": 2.76, "Zn45–O242": 3.29, "Zn45–O249": 3.22, "Zn54–O255": 2.41, "Zn60–O222": 2.51}}, {"eV_higher": 0.15, "net_spin_moment_mu_B": 0, "new_bonds_angstrom": {"In18–Ga264": 2.66, "Zn45–O222": 2.03, "Zn45–Ga264": 2.85, "O108–Ga264": 2.02, "Hf155–O202": 2.59, "O242–Ga264": 1.92, "O255–Ga264": 1.88}, "broken_bonds_angstrom": {"Ga3–O67": 2.59, "Zn41–O222": 2.83, "Zn45–O242": 3.27, "Zn45–O249": 2.71, "Zn54–O255": 2.57, "Hf155–O186": 2.87}}, {"eV_higher": 1.85, "net_spin_moment_mu_B": 0, "new_bonds_angstrom": {"O133–Hf144": 2.58, "Hf183–Ga264": 2.57, "O211–Ga264": 2.02, "O214–Ga264": 2.11, "O263–Ga264": 1.92}, "broken_bonds_angstrom": {"Zn60–O223": 2.57}}]}}], "charges_tried_and_not_held": {"HSE06": {"0": "an electron lay in the stack's own empty states, wholly or in part"}, "r²SCAN": {"0": "an electron lay in the stack's own empty states, wholly or in part"}}, "agreement_of_the_functionals": {"formation_energies_of_one_sign": "3 of 3"}, "run_times": ["r²SCAN relaxation in our DFT code, 12 runs (263 to 264 atoms): 108 to 1,367 s each on 16 vCPUs (AMD EPYC, Intel Xeon, Intel Xeon 6975P-C).", "search of the defect's forms with the learned potential PET-MAD, 2 runs (264 atoms): 499 to 504 s each on 16 vCPUs (AMD EPYC).", "r²SCAN single point with a search for lower states in our DFT code (263 atoms): 173 s on 32 vCPUs (AMD EPYC).", "r²SCAN rough single points on the proposed forms in our DFT code, 4 runs (264 atoms): 106 to 475 s each on 16 vCPUs (Intel Xeon).", "relaxations with a learned potential, and not DFT, 5 runs (264 atoms): 7 to 16 s each on one shared H100.", "r²SCAN relaxation in our DFT code, 15 runs (263 to 264 atoms): 15 to 29 s each on one H100.", "r²SCAN single point with a search for lower states in our DFT code, 4 runs (264 atoms): 18 to 27 s each on one H100.", "HSE06 relaxation in our DFT code, 2 runs (263 to 526 atoms): 42 to 44 s each on one H200.", "HSE06 single point with a search for lower states in our DFT code (263 atoms): 1,211 s on 32 vCPUs (AMD EPYC).", "HSE06 relaxation in our DFT code, 9 runs (264 to 527 atoms): 26 to 161 s each on one H100.", "HSE06 single point with a search for lower states in our DFT code, 5 runs (264 atoms): 63 to 96 s each on one H100.", "HISS single point with a search for lower states in our DFT code, 3 runs (264 atoms): 88 to 94 s each on one H100.", "HISS single point with a search for lower states in our DFT code (263 atoms): 1,617 s on 32 vCPUs (AMD EPYC).", "TASK single point with a search for lower states in our DFT code, 3 runs (264 atoms): 19 to 22 s each on one H100.", "TASK single point with a search for lower states in our DFT code (263 atoms): 174 s on 32 vCPUs (AMD EPYC)."]}